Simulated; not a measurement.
{"formula": "Sc3SnC", "space_group": "Pm-3m", "property": "electron–phonon coupling and superconductivity", "method": {"name": "Harmonic phonons and their coupling to the electrons by linear response in PBEsol, with spin–orbit coupling, and then the isotropic Eliashberg equations, with an assumed μ* of 0.13, the conventional value (arXiv:cond-mat/9604124), which we take at the phonons' root mean square energy", "program": "dft", "known_error": "In our tests on 11 heavy superconductors it gave 0.4 to 3.4 times the measured transition temperatures, and typically 0.8 times."}, "notes": ["The mesh of phonons stands for a supercell 13 Å wide. The electrons' smearing of 0.4 eV, with which the phonons were calculated, can hide a weak charge-density wave. For the sums over the Fermi surface, the phonons and their coupling were interpolated onto a much denser mesh.", "A transition temperature of zero means that none was found down to 0.1 K.", "It's in PBEsol since the DFT code's linear response in r²SCAN doesn't take spin–orbit coupling."], "caution": "Some of these results are doubtful; see the notes after them.", "values": {"electron_phonon_coupling_lambda": 0.17, "lambda_by_the_element_that_moves": {"Sc": 0.14, "Sn": 0.01, "C": 0.02}, "three_lowest_branches_share_of_lambda_percent": 6, "most_strongly_coupled_share_of_the_zone_that_gives_half_of_lambda_percent": 38, "superconducting_temperature_K": 0.0, "superconducting_temperature_at_other_mu_star_K": {"0.10": 0, "0.16": 0}, "superconducting_temperature_anisotropic_K": 0.0, "sommerfeld_coefficient_with_phonon_enhancement_mJ_per_K2_per_mol_of_formula_units": 7.1, "states_of_both_spins_at_fermi_level_per_eV_per_atom": 0.51, "plasma_energy_eV": 3.0, "root_mean_square_fermi_speed_1e6_m_per_s": 0.35, "coupling_weighted_logarithmic_mean_phonon_energy_meV": 29, "coupling_weighted_root_mean_square_phonon_energy_meV": 34, "lambda_times_mean_square_phonon_energy_meV2": 210, "phonon_energy_below_which_half_of_lambda_lies_meV": 27, "highest_phonon_energy_meV": 69}, "structure": {"cell": {"a": 4.523}, "sites": [["Sc", "3c", 0, 0.5, 0.5], ["Sn", "1a", 0, 0, 0], ["C", "1b", 0.5, 0.5, 0.5]], "relaxed_in": "r²SCAN", "starting_structure": "a calculated one from the Materials Project"}, "ground_state": {"method": "r²SCAN", "program": "dft", "energy_above_hull_meV_per_atom": 0, "magnetic_order": "none"}, "notes_on_the_results": {"notes": ["The values aren't for the structure given, but for the one to which it relaxes again in PBEsol without spin–orbit coupling, where its volume is 2.8% smaller.", "With an eighth of the points on the mesh for the Fermi surface, λ comes out within 1%. The full mesh's density of states is within 3% of the converged one. The phonons' own mesh wasn't refined. The phonons were calculated directly at none of the wavevectors that would double the primitive cell, so an instability there could be missed."]}, "run_times": {"this_property": ["PBEsol single point, 2 runs (5 atoms): 5 s (5×5×5 k-mesh) and 6 s (11×11×11 k-mesh) on 4 vCPUs (AMD EPYC).", "PBEsol relaxation (5 atoms, 500 k-points, 5 steps): 7 s on 4 vCPUs (AMD EPYC).", "PBEsol+SOC DFPT electron–phonon coupling with its ground state, Boltzmann resistivity and Eliashberg equations (5 atoms, 9×9×9 k-mesh, 3×3×3 q-mesh, 22×22×22 fine k- and q-mesh): 22 min on 60 vCPUs (Intel Xeon).", "Together these used 22 vCPU-hours."]}}